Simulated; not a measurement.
{"formula": "Sc6CoRu", "space_group": "I4/mmm", "property": "Mössbauer parameters", "of": {"nucleus": "99Ru"}, "method": {"name": "r²SCAN", "program": "dft", "known_error": "In our tests its isomer shifts missed 11 measured ones by 0.06 mm/s on average, of a range of 1.9."}, "notes": ["The parameters are for atoms at rest. Velocities are for the γ ray of 89.4 keV. The coupling is eQVzz, for the excited level's tabulated quadrupole moment Q of +231 mb (Stone, IAEA, INDC(NDS)-0833, 2021).", "The hyperfine field rests on the calculated magnetic order, leaves out its orbital and dipolar parts, which can be as large, and isn't given as a value. In our tests on two oxides, with parallel spins, it was 0.9 and 2.9 times the measured one.", "The isomer shift is against Ru metal, from the density at the nucleus by a straight line that is fitted to the measured shifts of 11 sites. Four of those are complex ions, which we calculated in salts of our own choice. We haven't compared this nucleus's calculated couplings with measured ones.", "The gradients are those of the magnetic state, whose order, uneven filling of the orbitals or slight distortion can give a site a gradient or an asymmetry that the structure's symmetry forbids.", "The remaining notes are on the crystal's structure and ground state.", "r²SCAN puts the magnetic metals Cr, Fe and Co too low in energy beside many of their compounds, so one that has been made can seem unstable, most of all where that element is among its competing phases.", "r²SCAN can give a metal moments that are too large, or that the real one lacks, and can choose the wrong order."], "structure": {"cell": {"a": 4.588, "c": 15.771}, "sites": [["Sc", "4e", 0, 0, 0.2518], ["Sc", "8g", 0, 0.5, 0.0958], ["Co", "2a", 0, 0, 0], ["Ru", "2b", 0, 0, 0.5]], "relaxed_in": "r²SCAN", "starting_structure": "a calculated one from the Alexandria database"}, "values": {"sites": {"Ru": {"isomer_shift_mm_per_s": 0.14, "quadrupole_coupling_mm_per_s": 0.05, "Vzz_1e21_V_per_m2": 0.69, "asymmetry": 0, "Vzz_axis": "along c", "contact_hyperfine_field_T": null}}}, "ground_state": {"method": "r²SCAN", "program": "dft", "energy_above_hull_meV_per_atom": 33, "magnetic_order": "ferromagnetic"}, "notes_on_the_results": {"notes": ["At Ru the calculation gives a contact hyperfine field of +21.0 T, counted as positive along the crystal's net spin moment.", "By Löwdin's projections, Ru's d orbitals hold 7.62 electrons, and dxy + dx²−y² − (dxz + dyz)/2 − dz² is −0.06, with z along the axis of Vzz. These counts move charge from anions to cations, so they compare only between sites with like neighbours, and to about 0.03 electron. A positive imbalance makes Vzz more positive, but uneven p orbitals, which aren't counted, often outweigh it."]}, "run_times": {"this_property": ["r²SCAN single point with electric field gradients, 2 runs (8 atoms, spin-polarised): 30 s (1,125 k-points) and 68 s (2,700 k-points) on 16 vCPUs (AMD EPYC).", "r²SCAN single point (8 atoms, 512 k-points, spin-polarised): 76 s on 4 vCPUs (AMD EPYC).", "Together these used 31 vCPU-minutes."]}}